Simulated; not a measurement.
{"formula": "LiCa2FeN2", "space_group": "P4_2/mnm", "property": "orbital make-up of the electronic states", "method": {"name": "r²SCAN, with Löwdin's projections of the states", "program": "our DFT code", "known_error": "In our tests on 61 crystals, our DFT code and VASP agreed within 0.05 eV on a centre and 1 point on a share nine times in ten, but another choice of orbitals often changes a share by 10 to 60% of itself, and typically moves a centre by 0.1 eV, or by 0.3 for an early metal's d and 0.7 for a metal's p."}, "notes": ["Our DFT code projects the states on free atoms' orbitals, made orthogonal by Löwdin's method, and our own script averages over energy, so counts and shares are approximate.", "A shell's centre is the mean energy of the middle 80% of its filled states, over all its element's atoms, and its marks are the means around their 10% and 90% points. Its count includes its share of the bonds, so a formally empty shell has one too.", "What a shell has below the lowest energy that is counted, as in the 2s bands of N, O and F, is left out, so its count can be short.", "Energies are from the valence-band top, and states are counted down to −12 eV. A shell may have gaps between its marks, so its centre is a mean and needn't be a level. Weight in a distant band can pull a mark far out, and the centre too.", "The shares of the highest filled and the lowest empty state are means over any states that are degenerate with them. Those within 0.3 eV can differ, since a flatter band nearby can outweigh that state.", "The rest of the states lies in shells that aren't named, such as most elements' outer s, or in no orbital, as between the atoms. At the lowest empty state it is so large that the named shells are a poor description. Most metals' empty p shells aren't projected on, so their neighbours' counts and shares take in part of that weight.", "The empty d shell of Ca is projected on for the shares, and not for the counts.", "The d shell of Ca is wide enough to take in part of the neighbours' states, so its weight in the filled states can be too high.", "The remaining notes are on the crystal's structure and ground state.", "r²SCAN can choose the wrong magnetic order, or give one to a crystal that really has none.", "r²SCAN puts the magnetic metals Cr, Fe and Co too low in energy beside many of their compounds, so this crystal's energy above the hull may be too high."], "caution": "The crystal's structure or ground state is in some doubt; see the notes after the results.", "structure": {"cell": {"a": 5.314, "c": 6.671}, "sites": [["Li", "2a", 0, 0, 0], ["Ca", "4d", 0, 0.5, 0.25], ["Fe", "2b", 0, 0, 0.5], ["N", "4f", 0.258, 0.258, 0]], "relaxed_in": "r²SCAN", "starting_structure": "a calculated one from the Materials Project"}, "values": {"filled_shells": {"Fe 3d": {"electrons_per_atom": 6.5, "centre_eV": -2.04, "lower_mark_eV": -4.0, "upper_mark_eV": -0.2}, "N 2p": {"electrons_per_atom": 4.7, "centre_eV": -2.39, "lower_mark_eV": -4.0, "upper_mark_eV": -0.8}}, "shares_within_0.3_eV_of_the_valence_band_top_percent": {"Fe 3d": 58, "N 2p": 28, "Ca 3d": 8, "the rest": 6}, "shares_within_0.3_eV_of_the_conduction_band_bottom_percent": {"Ca 3d": 58, "Fe 3d": 4, "N 2p": 3, "the rest": 34}, "shares_of_the_highest_filled_state_percent": {"Fe 3d": 56, "N 2p": 27, "Ca 3d": 8, "the rest": 8}, "shares_of_the_lowest_empty_state_percent": {"Ca 3d": 57, "N 2p": 1, "the rest": 42}}, "ground_state": {"method": "r²SCAN", "program": "our DFT code", "energy_above_hull_meV_per_atom": 1, "magnetic_order": "antiferromagnetic"}, "notes_on_the_results": {"notes": ["The remaining notes are on the crystal's structure and ground state.", "Without a U, the gap in r²SCAN of a compound with moments on an open d shell can be several times too narrow."]}, "run_times": {"this_property": ["Our DFT code, r²SCAN single point with density of states, 2 runs (24 atoms, 75 k-points, 605-point k-mesh for the density of states, spin-polarised): 91 s to 1.7 min each on 16 vCPUs (Intel Xeon).", "Of these, the runs added for the analysis of the shells (methods run: r²SCAN) used 24 vCPU-minutes.", "Of these, the runs added for the analysis of the band edges (methods run: r²SCAN) used 27 vCPU-minutes.", "A calculation may also rest on runs that weren't added for it."]}}